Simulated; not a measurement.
{"formula": "NaLiAg2Cl4", "space_group": "Pmn2_1", "property": "Bader charges", "method": {"name": "r²SCAN+rVV10, with Bader's analysis of the density", "program": "our DFT code", "known_error": "In our tests on over 100 crystals, our DFT code's and VASP's mean charges of an element differed by 0.01 e in the median, and by about 0.3 e at most, in perchlorates, where our DFT code's match a calculation with all the electrons."}, "notes": ["Sites are numbered by element in the order of the structure's list, and are given only where an element's atoms differ by 0.05 e or more.", "A Bader charge is not an oxidation state: in a salt it's usually smaller, and in an alloy it also counts how the atoms share the space.", "Our own script averages the atoms' charges, and gives any maximum of the density on a bond between two like atoms of a non-metal or metalloid to those atoms.", "The remaining notes are on the crystal's structure and ground state.", "r²SCAN+rVV10 puts Cu's and Ag's filled d levels too high, so such a compound's gap is typically 1 to 2 eV too narrow, and can close."], "caution": "The crystal's structure or ground state is in some doubt; see the notes after the results.", "values": {"mean_charges_e": {"Na": 0.88, "Li": 0.92, "Ag": 0.6, "Cl": -0.75}, "charges_of_unlike_sites_e": {"Cl1": -0.79, "Cl2": -0.79, "Cl3": -0.71}, "mean_basin_volumes_Å3": {"Na": 8.9, "Li": 4.0, "Ag": 18.7, "Cl": 27.9}}, "structure": {"cell": {"a": 10.818, "b": 5.473, "c": 5.473}, "sites": [["Na", "2a", 0, 0.2509, 0], ["Li", "2a", 0, 0.7567, 0.4945], ["Ag", "4b", 0.25, 0.2499, 0.5005], ["Cl", "2a", 0, 0.2475, 0.5003], ["Cl", "2a", 0, 0.7506, 0.003], ["Cl", "4b", 0.2346, 0.7496, 0.5009]], "relaxed_in": "r²SCAN+rVV10", "starting_structure": "a calculated one from the Alexandria database"}, "ground_state": {"method": "r²SCAN+rVV10", "program": "our DFT code", "energy_above_hull_meV_per_atom": 20, "magnetic_order": "none"}, "notes_on_the_results": {"notes": ["The remaining notes are on the crystal's structure and ground state.", "The crystal's relaxation moved far from the starting structure.", "The crystal's structure is within 0.1 Å of space group I4/mmm."]}, "run_times": {"this_property": ["Our DFT code, r²SCAN+rVV10 single point with Bader charges (16 atoms, 144 k-points): 8 s on 16 vCPUs (AMD EPYC)."]}}